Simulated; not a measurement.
{"formula": "BaCu2Ga5", "space_group": "Immm", "property": "optical response and colour of a metal", "method": {"name": "r²SCAN", "program": "dft", "known_error": "In our tests on 21 metals, its reflectance near 633 nm missed the measured one by 4 percentage points in the median, but by 19 to 28 in copper, TiN and AuAl₂, and in an earlier test by 38 in VN."}, "notes": ["The spectrum is that of independent particles, without local fields or spin–orbit coupling. The free electrons' damping isn't calculated, but taken as 0.1 eV. The transitions between bands are smeared by 0.1 eV, and their lifetimes, which would smooth peaks and dips, are left out.", "A reflectance is a flat surface's at normal incidence, and the colour is that of its mirror reflection in daylight. They and ε are means over polarisations. The film is free-standing and has that mean ε, and the sunlight is AM1.5G. The sphere is far smaller than the wavelength, and a value for a range is a mean over photon energy.", "r²SCAN puts the filled d bands of Cu too high, so any transitions from them begin too low, in a true metal by some tenths of an eV.", "The lowest plasmon is taken as the first energy at which ε₁ rises through zero with an ε₂ under 2, or under 5 if that zero is sharp. The strongest peak of energy loss can lie far higher. Over 8 eV ε₁ often grazes zero, so the plasmon can be many eV wide, and another zero could have counted. Its energy hasn't been tested against measurement."], "structure": {"cell": {"a": 4.163, "b": 7.118, "c": 10.1}, "sites": [["Ba", "2a", 0, 0, 0], ["Cu", "4j", 0.5, 0, 0.2656], ["Ga", "2d", 0.5, 0, 0.5], ["Ga", "8l", 0, 0.1871, 0.3452]], "relaxed_in": "r²SCAN", "starting_structure": "a calculated one from the Alexandria database"}, "values": {"unscreened_plasma_energy_of_free_electrons_eV": 5.07, "least_unscreened_plasma_energy_over_polarisations_eV": 4.38, "polarisation_of_plasmon_and_onset": "along a", "lowest_plasmon_eV": 12.51, "interband_onset_eV": null, "reflectance_percent": {"450 nm": 67, "550 nm": 66, "633 nm": 66, "650 nm": 66}, "permittivity_at_633_nm": {"ε1": -9.3, "ε2": 30}, "interband_ε2": {"0.5 eV": 66, "0.75 eV": 52, "1 eV": 42, "1.25 eV": 36, "1.5 eV": 38, "2 eV": 29, "3 eV": 14, "5 eV": 5.4}, "plasmonic_quality_−ε1/ε2_at_633_nm": 0.31, "colour_CIELAB": {"L*": 85, "a*": 0, "b*": 0, "C*": 0}, "sunlight_absorbed_by_an_opaque_piece_percent": 33, "daylight_through_a_10_nm_film_percent": 16, "width_of_hyperbolic_range_eV": 0.0, "absorption_of_a_small_sphere_in_water_um2_per_um3": {"400 to 700 nm": 11, "700 to 1350 nm": 3.7}, "mean_interband_ε2_from_800_to_2500_nm": 44}, "ground_state": {"method": "r²SCAN", "program": "dft", "energy_above_hull_meV_per_atom": 66, "magnetic_order": "none"}, "notes_on_the_results": {"notes": ["The free electrons' plasma energy is 5.07 eV (5.8 along a, 4.4 along b and 4.9 along c). The plasmon is given for light polarised along a, where the crystal conducts best. With the transitions between bands, the lowest plasmon lies at 12.51 eV, where that polarisation's ε₁ rises through zero and ε₂, with the free electrons' part, is 0.41.", "For light polarised along a, the ε₂ of the transitions between bands is already over 1 at 0.3 eV, the lowest energy that is looked at, so no onset is given. A clear window, in which it stays under 1 just above the plasmon, is looked for only where the plasmon lies under 5 eV.", "At 633 nm, by axis, ε is −12 + 32i along a, 2.6 + 29i along b and −19 + 29i along c. Depending on the polarisation, it reflects 68% along a, 58% along b and 73% along c, a contrast of 14 points by the unrounded values.", "The absorption of a small sphere of it in water has no strong, clear peak between 0.5 and 5 eV, but rises to 92 μm² per μm³ by 5 eV. The sphere's plasmon needs ε₁ near −3.5 and a small ε₂.", "From 0.84 eV to 2.09 eV, ε₁ is negative for one polarisation and positive for another. But to count as hyperbolic it has to be larger in size than ε₂ in both, and no such range is 0.05 eV wide. Within that stretch it comes nearest at 1.36 eV, where ε is −10 + 28i along a, 8.4 + 29i along b and −4.8 + 56i along c.", "The remaining notes are on the crystal's structure and ground state.", "The crystal's relaxation began in space group C2/m with 8 atoms in the primitive cell, and ended within 0.03 Å of the higher symmetry of space group Immm."]}, "run_times": {"this_property": ["r²SCAN single point with independent-particle optics (8 atoms, 432 k-points, 216-point k-mesh for the optics, 107 bands, k·p interpolation between the k-points): 79 s on 4 vCPUs (AMD EPYC)."]}}